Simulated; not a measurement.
{"formula": "NiFe2O4", "space_group": "Imma", "property": "the optical frequencies, with the atoms that move in each", "method": {"name": "lattice dynamics at Γ, starting from the crystal as relaxed in BEEF-vdW", "program": "VASP 6.6.1", "run_in": "BEEF-vdW", "as_run": ["VASP calculated the vibrations at Γ from displacements in BEEF-vdW, for the relaxed crystal, in its magnetic order."], "in_general": "The harmonic frequencies at the zone centre of the primitive cell are calculated in the ground state's own method and magnetic order, for a metal or an insulator. They leave out the longitudinal shift, anharmonicity and the rest of the zone, so they can't show that a crystal is stable. Against 15 or more crystals' measurements, r²SCAN's and HSE06's highest frequency was typically 2 or 3% off, more if soft. Our DFT code gives the force constants, or VASP the forces on displaced atoms, from which our own scripts take them. The scripts impose the crystal's symmetry and the acoustic sum rule, and find the modes.", "caveats": ["The ground state's runs didn't search the filling of the open d or f shell, so a state of lower energy, perhaps with a gap, may have been missed.", "The real crystal is a cubic inverse spinel, with Ni and Fe mixed on the octahedral sites. This is an ordered model of it, in Imma, whose a and b axes lie at 45° to the cube's."]}, "notes": ["VASP calculated the vibrations at Γ from displacements in BEEF-vdW, for the relaxed crystal, in its magnetic order."], "values": {"lowest_optical_vibration_at_Γ_in_cm⁻¹": 100, "highest_vibration_at_Γ_without_the_longitudinal_shift_in_cm⁻¹": 592}, "structure": {"cell": {"a": 5.949, "b": 5.968, "c": 8.36}, "sites": [["Ni", "4a", 0, 0, 0], ["Fe", "4c", 0.25, 0.25, 0.25], ["Fe", "4e", 0, 0.25, 0.6231], ["O", "8h", 0, 0.0122, 0.2484], ["O", "8i", 0.2411, 0.25, 0.0079]], "relaxed_in": "BEEF-vdW", "starting_structure": "a calculated one from the Materials Project"}, "notes_on_the_results": {"notes": ["Optical vibrations at Γ in cm⁻¹, each with the element that has the largest share of its kinetic energy: 100 (85% Fe), 105 (96% Fe), 118 (81% Fe), 140 (47% Ni), 148 (74% Ni), 178 (88% Ni), 183 (51% Fe), 189 (53% Fe), 189 (76% Fe), 194 (77% Fe), 198 (76% Fe), 254 (76% O), 270 (100% O), 277 (99% O), 288 (99% O), 293 (100% O), 293 (99% O), 294 (48% Ni), 303 (52% Fe), 304 (76% Fe), 325 (74% Fe), 329 (63% O), 329 (68% O), 342 (90% O), 350 (83% O), 357 (85% O), 409 (89% O), 419 (89% O), 420 (99% O), 422 (87% O), 428 (99% O), 493 (85% O), 505 (87% O), 511 (86% O), 512 (89% O), 514 (89% O), 534 (90% O), 592 (98% O), 592 (100% O).", "Each element's frequency in cm⁻¹, if one of its atoms moved in every primitive cell, all in step, with the other atoms held, as a root mean square over sites and directions: Ni 222, Fe 242 and O 402. The root mean square of all the frequencies at Γ, with the three acoustic ones as zero, is 341 cm⁻¹."]}, "run_times": {"this_calculation": ["VASP, BEEF-vdW forces in one displaced cell for Γ phonons, 20 runs (14 atoms, 576 k-points, spin-polarised): 20 to 45 min each on 16 vCPUs, summing to 11 h."]}}